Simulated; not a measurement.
{"formula": "LaY4Al2", "space_group": "R-3m", "property": "electric field gradients and quadrupole couplings", "method": {"name": "r²SCAN", "program": "dft", "known_error": "In our tests on 74 crystals, 83 quadrupole couplings of various elements lay typically 10% from the measured ones, and within 25% four times in five, though small ones can be far off."}, "notes": ["The gradients are for atoms at rest. Vzz is the tensor's principal value of largest size. A coupling is the size of eQVzz/h, for the isotope's tabulated quadrupole moment Q (Stone, IAEA, INDC(NDS)-0833, 2021). A site's number counts its element's sites in the structure's order."], "caution": "Some of these results are doubtful; see the notes after them.", "structure": {"cell": {"a": 5.396, "c": 23.697}, "sites": [["La", "3a", 0, 0, 0], ["Y", "6c", 0, 0, 0.1545], ["Y", "6c", 0, 0, 0.4182], ["Al", "6c", 0, 0, 0.2804]], "relaxed_in": "r²SCAN", "starting_structure": "a calculated one from the Alexandria database"}, "values": {"sites": {"La": {"Vzz_1e21_V_per_m2": 6.41, "asymmetry": 0.0, "isotope": "139La", "quadrupole_coupling_size_MHz": 31.9, "highest_NQR_line_MHz": 6.84}, "Y1": {"Vzz_1e21_V_per_m2": -5.5, "asymmetry": 0.0}, "Y2": {"Vzz_1e21_V_per_m2": -3.28, "asymmetry": 0.0}, "Al": {"Vzz_1e21_V_per_m2": -0.07, "asymmetry": 0.0, "Vzz_axis": "along c (towards a neighbouring Y)", "isotope": "27Al", "quadrupole_coupling_size_MHz": 0.264, "highest_NQR_line_MHz": 0.079}}}, "ground_state": {"method": "r²SCAN", "program": "dft", "energy_above_hull_meV_per_atom": 64, "magnetic_order": "none"}, "notes_on_the_results": {"notes": ["By Löwdin's projections, Al's p orbital along the axis of Vzz holds 0.83 electrons, and the two across it 0.82 each on average. These counts move charge from anions to cations, so they compare only between sites with like neighbours, and to about 0.03 electron. In our tests an imbalance of under 0.2 electron followed the gradient poorly.", "At La, Y1 and Y2, a coarser mesh of k-points may change the gradient by up to a quarter, or by 0.04 × 10²¹ V/m² where it is small."]}, "run_times": {"this_property": ["r²SCAN single point with electric field gradients, 2 runs (7 atoms): 5 s (2,048 k-points) and 7 s (1,323 k-points) on 16 vCPUs (AMD EPYC).", "r²SCAN single point (7 atoms, 500 k-points): 14 s on 4 vCPUs (AMD EPYC).", "Together these used 4.1 vCPU-minutes."]}}